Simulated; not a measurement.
{"formula": "Sc4RuPt2", "space_group": "R-3m", "property": "Mössbauer parameters", "of": {"nucleus": "99Ru"}, "method": {"name": "r²SCAN", "program": "dft", "known_error": "In our tests its isomer shifts missed 11 measured ones by 0.06 mm/s on average, of a range of 1.9."}, "notes": ["The parameters are for atoms at rest. Velocities are for the γ ray of 89.4 keV. The coupling is eQVzz, for the excited level's tabulated quadrupole moment Q of +231 mb (Stone, IAEA, INDC(NDS)-0833, 2021).", "The isomer shift is against Ru metal, from the density at the nucleus by a straight line that is fitted to the measured shifts of 11 sites. Four of those are complex ions, which we calculated in salts of our own choice. We haven't compared this nucleus's calculated couplings with measured ones.", "Spin–orbit coupling is left out, which can move the gradients at and beside Pt. In our tests it moved some heavy elements' by next to nothing, and Bi's in Bi₂Se₃ by over half."], "caution": "Some of these results are doubtful; see the notes after them.", "structure": {"cell": {"a": 4.554, "c": 22.307}, "sites": [["Sc", "6c", 0, 0, 0.1248], ["Sc", "6c", 0, 0, 0.3759], ["Ru", "3a", 0, 0, 0], ["Pt", "6c", 0, 0, 0.2506]], "relaxed_in": "r²SCAN", "starting_structure": "a calculated one from the Alexandria database"}, "values": {"sites": {"Ru": {"isomer_shift_mm_per_s": -0.18, "quadrupole_coupling_mm_per_s": 0.01}}}, "ground_state": {"method": "r²SCAN", "program": "dft", "energy_above_hull_meV_per_atom": 9, "magnetic_order": "none"}, "notes_on_the_results": {"notes": ["At Ru, a coarser mesh of k-points changes the quadrupole coupling by 0.01 mm/s.", "So its gradient, in 10²¹ V/m², isn't given as a value: Vzz = +0.086 along c (towards a neighbouring Sc) and η = 0.", "By Löwdin's projections, Ru's d orbitals hold 7.66 electrons, and dxy + dx²−y² − (dxz + dyz)/2 − dz² is +0.02, with z along the axis of Vzz. These counts move charge from anions to cations, so they compare only between sites with like neighbours, and to about 0.03 electron. A positive imbalance makes Vzz more positive, but uneven p orbitals, which aren't counted, often outweigh it."]}, "run_times": {"this_property": ["r²SCAN single point with electric field gradients (7 atoms, 2,916 k-points): 13 s on 16 vCPUs (AMD EPYC).", "r²SCAN single point with electric field gradients (7 atoms, 1,372 k-points): 22 s on 4 vCPUs (AMD EPYC).", "r²SCAN single point (7 atoms, 864 k-points): 21 s on 4 vCPUs (AMD EPYC).", "Together these used 6.3 vCPU-minutes."]}}